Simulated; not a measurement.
{"formula": "NiAu6Zn3", "space_group": "P2_1/m", "property": "plasma frequency and Fermi velocity", "method": {"name": "r²SCAN", "program": "The DFT code and BoltzTraP2 26.3.1", "known_error": "In our tests on 28 metals, its plasma frequencies missed the measured ones by 13% in the median and were mostly too high, most of all in the magnets Fe and FeSn, at 1.7 and 2.6 times the measured."}, "notes": ["BoltzTraP2 interpolated the bands from 10168 irreducible k-points. The sums over the Fermi surface are at 300 K, without spin–orbit coupling. The plasma frequency is Drude's, unscreened. All electrons are taken to have one mean free path λ, which isn't calculated. Correlations that make electrons heavier are left out."], "values": {"plasma_frequency_eV": 5.74, "rms_fermi_velocity_1e5_m_per_s": 7.47, "resistivity_times_mean_free_path_1e-16_ohm_m2": 11.7, "lowest_plasma_frequency_eV": 5.01, "highest_plasma_frequency_eV": 6.68, "resistivity_times_mean_free_path_along_best_axis_1e-16_ohm_m2": 8.93, "resistivity_times_mean_free_path_along_worst_axis_1e-16_ohm_m2": 14.9}, "structure": {"cell": {"a": 7.468, "b": 4.551, "c": 9.882, "beta": 110.79}, "sites": [["Ni", "2e", 0.1094, 0.25, 0.0718], ["Au", "2e", 0.1009, 0.25, 0.5768], ["Au", "2e", 0.2846, 0.25, 0.3605], ["Au", "2e", 0.5023, 0.25, 0.6624], ["Au", "2e", 0.5141, 0.25, 0.1707], ["Au", "2e", 0.7276, 0.25, 0.9793], ["Au", "2e", 0.9338, 0.25, 0.7927], ["Zn", "2e", 0.3169, 0.25, 0.8821], ["Zn", "2e", 0.7041, 0.25, 0.4748], ["Zn", "2e", 0.9053, 0.25, 0.2653]], "relaxed_in": "r²SCAN", "starting_structure": "a calculated one from the Alexandria database"}, "ground_state": {"method": "r²SCAN", "program": "dft", "energy_above_hull_meV_per_atom": 54, "magnetic_order": "none"}, "notes_on_the_results": {"notes": ["The plasma frequency is 6.68 eV along b, 5.39 at 13° from a and 5.01 at 13° from the normal to the ab plane, with a root mean square of 5.74. On their own k-mesh, these sums have 0.35 states per eV and atom at the Fermi level.", "The resistivity times λ is 8.93 × 10⁻¹⁶ Ω m² along b, 13.0 at 2° from a and 14.9 at 2° from the normal to the ab plane, with a harmonic mean of 11.7."]}, "run_times": {"this_property": ["r²SCAN single point with band energies, 30 runs (20 atoms, 144 k-points): from 41 s (bands at 75 k-points) to 4.6 min (bands at 320 k-points) on 16 vCPUs, summing to 59 min.", "BoltzTraP2, band interpolation and Boltzmann transport, 4 runs (20 atoms): from 8 s (14 bands, 75 irreducible k-points) to 14 s (14 bands, 1,376 irreducible k-points) on 4 vCPUs (AMD EPYC), summing to 43 s.", "BoltzTraP2, band interpolation and Boltzmann transport, 2 runs (20 atoms, 14 bands): 34 s (3,808 irreducible k-points) and 5.4 min (10,168 irreducible k-points) on 32 vCPUs (AMD EPYC).", "Together these used 19 vCPU-hours."]}}